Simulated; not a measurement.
{"formula": "Ca4Ir0.5Pd0.5O6", "space_group": "R-3c", "property": "random alloy", "of": {"alloy": "Ca4Ir1-xPdxO6", "x": 0.5}, "method": {"name": "r²SCAN on a special quasirandom cell of 88 atoms, at 0 K and without the entropy of mixing; the gap is HSE06's without spin–orbit coupling, from that cell's highest filled level to its lowest empty one", "program": "The DFT code, and icet 4.0 for the arrangement", "known_error": "In our one test on a magnet of a 4d or 5d metal HSE06's gap was about 2 eV wider than the measured one, and in 44 magnetic insulators of 3d metals it missed by 0.7 eV on average."}, "notes": ["The gap is that of one small arrangement, whose outermost levels may lie on a few atoms, so it can differ in a larger cell.", "In our tests two codes' mixing energies differed by up to 1.3 meV per atom, which here would be 0.06 eV in the interaction parameter.", "Without a U, r²SCAN's gap in a compound with moments on an open d shell can be several times too narrow, or missing.", "HSE06 can hold up the moments of an open d shell, and open a false gap in a compound that is really a metal, or make a real gap far too wide.", "r²SCAN can choose the wrong magnetic order for an end member, or give one to a crystal that really has none.", "Spin–orbit coupling is left out, though it is strong on Ir, and can change or remove the moments, and with them the order and any gap.", "The cell holds only 4 Ir atoms, so it is a rough stand-in for a random alloy.", "The distances are means over each shared site's 6 nearest atoms."], "values": {"band_gap_eV": 1.47, "mixing_energy_meV_per_atom": 0.6, "interaction_parameter_eV_per_shared_site": 0.028, "formation_energy_eV_per_atom": -2.568, "net_spin_moment_μB_per_atom": 0.05, "mean_sizes_of_spin_moments_in_atomic_spheres_μB": {"Ir": 0.46}, "density_g_per_cm3": 4.83, "volume_Å3_per_atom": 12.68, "volume_above_vegards_law_percent": 0.0, "mean_nearest_neighbour_distances_Å": {"Ir–O": 2.03, "Pd–O": 2.02}}, "structure": {"cell": {"a": 9.305, "c": 11.163}, "sites": [["Ca", "6a", 0, 0, 0.25], ["Ca", "18e", 0.3637, 0, 0.25], [{"Ir": 0.5, "Pd": 0.5}, "6b", 0, 0, 0], ["O", "36f", 0.0326, 0.1918, 0.3958]], "relaxed_in": "r²SCAN", "starting_structure": "one between the relaxed Ca4IrO6 and Ca4PdO6, both begun in the structure of Ca4IrO6, which is a measured one from the Crystallography Open Database"}, "ground_state": {"method": "r²SCAN", "program": "dft", "energy_above_hull_meV_per_atom": 36}, "notes_on_the_results": {"notes": ["Among measured and predicted phases the hull is of Ca3IrO6 (R-3), CaO (Fm-3m) and CaPd3O4 (Pm-3n), and lies 35 meV per atom below the end members in this structure, from which the mixing energy is taken.", "The cell's spins were started in the ferromagnetic order that was found for Ca4IrO6. No other start was tried, so a lower state may exist, and a real alloy's spins may be disordered. The mixing energy is taken from each end member's own lowest state, which for Ca4PdO6 has no moments.", "The structure is the supercell's average, in Ca4IrO6's symmetry, and the atoms lie up to 0.04 Å from its sites. A learned potential took the relaxation's first steps, and DFT finished it.", "The formation energy is relative to fcc Ca, fcc Ir, fcc Pd (ferromagnetic in r²SCAN, unlike the real metal; the moments lower that metal by about 10 meV per Pd atom) and O₂ molecules."]}, "run_times": {"this_property": ["r²SCAN single point, 3 runs (22 atoms): from 9 s (108 k-points, light settings) to 14 s (80 k-points, spin-polarised, light settings) on 4 vCPUs (AMD EPYC), summing to 35 s.", "r²SCAN single point, 23 runs (spin-polarised): from 8 s (22 atoms, 108 k-points, light settings) to 2.8 min (44 atoms, 216 k-points) on 16 vCPUs (AMD EPYC), summing to 13 min.", "r²SCAN relaxation, 6 runs (spin-polarised): from 18 s (22 atoms, 128 k-points, 5 steps) to 2.1 min (44 atoms, 72 k-points, 7 steps) on 16 vCPUs (AMD EPYC), summing to 6.3 min.", "r²SCAN single point with band energies, 4 runs (22 atoms, 320 k-points, spin-polarised): from 33 s (bands at 10 k-points) to 56 s (bands at 218 k-points) on 16 vCPUs (AMD EPYC), summing to 2.9 min.", "r²SCAN single point with density of states (22 atoms, 100 k-points, 800-point k-mesh for the density of states, spin-polarised): 75 s on 16 vCPUs (AMD EPYC).", "r²SCAN+SOC single point with density of states (22 atoms, 100 k-points, 800-point k-mesh for the density of states): 11 min on 16 vCPUs (AMD EPYC).", "r²SCAN+SOC single point with band energies, 2 runs (22 atoms, 100 k-points): 3.4 min (bands at 15 k-points) and 6.8 min (with a search for the band edges over many further k-points) on 16 vCPUs (AMD EPYC).", "The learned potential PET-MAD, first guess at the structure, which DFT may not use (22 atoms): 15 s on 4 vCPUs (Intel Xeon).", "r²SCAN single point, 2 runs (22 atoms): 21 s (128 k-points) and 23 s (32 k-points, spin-polarised) on 4 vCPUs (Intel Xeon).", "r²SCAN single point (88 atoms, 96 k-points, spin-polarised): 18 min on 16 vCPUs (Intel Xeon).", "r²SCAN relaxation (22 atoms, 32 k-points, 4 steps): 14 s on 4 vCPUs (Intel Xeon).", "r²SCAN relaxation (88 atoms, 48 k-points, spin-polarised, 7 steps): 27 min on 16 vCPUs (Intel Xeon).", "r²SCAN single point with band energies, 3 runs: from 18 s (22 atoms, 32 k-points, bands at 42 k-points) to 26 min (88 atoms, 96 k-points, bands at 121 k-points, spin-polarised) on 16 vCPUs (Intel Xeon), summing to 39 min.", "r²SCAN single point with band energies (22 atoms, 32 k-points, bands at 16 k-points): 18 s on 4 vCPUs (Intel Xeon).", "The learned potential PET-OMat, relaxations of the shaken end members, with the choice of their supercell (88 atoms): 43 s on 4 vCPUs (Intel Xeon).", "icet and the learned potential PET-OMat, search for a special quasirandom structure, and its relaxation to start DFT from (88 atoms): 24 s on 4 vCPUs (AMD EPYC).", "HSE06 single point with band energies (88 atoms, 8 k-points, bands at 3 k-points, spin-polarised): 22 min on 32 vCPUs (Intel Xeon).", "Together these used 46 vCPU-hours.", "Of these, the runs added for a random alloy's supercell (methods run: r²SCAN, a learned potential, HSE06) used 40 vCPU-hours.", "A calculation may also rest on runs that weren't added for it.", "Its runs, timed or not, include those on its pure end members."]}}